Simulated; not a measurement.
{"formula": "PdAuSn4", "space_group": "P2_1/c", "property": "Mössbauer parameters", "of": {"nucleus": "119Sn"}, "method": {"name": "r²SCAN", "program": "dft", "known_error": "In our tests its isomer shifts missed 27 measured ones by 0.12 mm/s on average, and its splittings were typically a quarter off, and too large for tin(II)."}, "notes": ["The parameters are for atoms at rest. Velocities are for the γ ray of 23.87 keV. The splitting has the sign of eQVzz, for the excited level's tabulated quadrupole moment Q of −132 mb (Stone, IAEA, INDC(NDS)-0833, 2021). A site's number counts its element's sites in the structure's order.", "The isomer shift is against CaSnO₃ or SnO₂, from the density at the nucleus by a straight line that is fitted to the measured shifts of 27 sites. How well it ranks similar crystals hasn't been tested.", "Spin–orbit coupling is left out, which can move the gradients at and beside Au and Sn. In our tests it moved some heavy elements' by next to nothing, and Bi's in Bi₂Se₃ by over half.", "Where the asymmetry is near 1, the signs and Vzz's axis say little.", "The remaining notes are on the crystal's structure and ground state.", "r²SCAN puts grey tin, the reference for Sn, about 0.1 eV per atom too far below white tin, the metal (against the real difference in Mehl et al., arXiv:2010.07168). So a metal's formation energy can be about 0.1 eV too high for each Sn atom, as our fit to measured intermetallics also finds, with a wide scatter. That changes its energy above the hull only where elemental Sn is a competing phase."], "caution": "The crystal's structure or ground state is in some doubt; see the notes after the results.", "structure": {"cell": {"a": 5.776, "b": 7.008, "c": 7.027, "beta": 87.92}, "sites": [["Pd", "2a", 0, 0, 0], ["Au", "2d", 0.5, 0, 0.5], ["Sn", "4e", 0.0636, 0.1463, 0.357], ["Sn", "4e", 0.416, 0.6398, 0.3677]], "relaxed_in": "r²SCAN", "starting_structure": "a calculated one from the Alexandria database"}, "values": {"sites": {"Sn1": {"isomer_shift_mm_per_s": 2.44, "quadrupole_splitting_mm_per_s": -1.69, "Vzz_1e21_V_per_m2": 20.1, "asymmetry": 0.28, "Vzz_axis": "at 85° to its shortest bond (to Pd)"}, "Sn2": {"isomer_shift_mm_per_s": 2.3, "quadrupole_splitting_mm_per_s": -0.92, "Vzz_1e21_V_per_m2": 9.7, "asymmetry": 0.94, "Vzz_axis": "at 49° to its shortest bond (to Pd)"}}, "mean_isomer_shift_mm_per_s": 2.37}, "ground_state": {"method": "r²SCAN", "program": "dft", "energy_above_hull_meV_per_atom": 66, "magnetic_order": "none"}, "notes_on_the_results": {"notes": ["By Löwdin's projections, Sn1's valence shell holds 1.59 s and 2.46 p electrons, of which the p orbital along the axis of Vzz holds 0.70 electrons, and the two across it 0.88 each on average; Sn2's valence shell holds 1.57 s and 2.56 p electrons, of which the p orbital along the axis of Vzz holds 0.76 electrons, and the two across it 0.90 each on average. These counts move charge from anions to cations, so they compare only between sites with like neighbours, and to about 0.03 electron. In our tests an imbalance of under 0.2 electron followed the gradient poorly. In a few test crystals an s electron was worth about +3.6 mm/s of shift, and a p electron −0.4.", "The remaining notes are on the crystal's structure and ground state.", "The crystal's relaxation moved far from the starting structure.", "Another structure of this formula, one from Alexandria in space group P4/mmm, lies 32 meV per atom below the crystal."]}, "run_times": {"this_property": ["r²SCAN single point with electric field gradients, 2 runs (12 atoms): 15 s (660 k-points) and 23 s (300 k-points) on 16 vCPUs.", "r²SCAN single point (12 atoms, 300 k-points): 40 s on 16 vCPUs (Intel Xeon).", "Together these used 21 vCPU-minutes."]}}